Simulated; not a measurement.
{"fragment": "Al(CH3CH(CH2)CH3)3I", "formula": "AlC12H27I", "abbreviations": {"CH3CH(CH2)CH3": "isobutyl, C4H9"}, "face": "D0₂₃-ZrAl₃(110)", "about": "Part of a network of reactions for the thermal atomic layer deposition of ZrAl3 on itself. The slab was cut from the crystal at rev-vdW-DF2's lattice (a = 4.007, c = 17.296 Å), and is 8.6 Å thick, with its lowest 57% of atoms held and Al outermost. In rev-vdW-DF2 it had the lowest surface energy of 26 endings of 5 low-index faces that aren't polar, each in its smallest cell, at chemical potentials midway between those of the film's equilibria with its two neighbouring solids. In rev-vdW-DF2's tests of this slab with Cl, CO and an adatom, a finer k-mesh than the energies' moved an energy of adsorption by up to 0.03 eV (1.9%), a wider cell (where the site was the same) by 0.01 eV (0.7%), and more held layers by 0.05 eV (3.6%), where the percentages are of those energies' mean size. The film is taken to be this form of the crystal, though it may grow in another, or be amorphous.", "method": "Plane-wave PAW DFT. rev-vdW-DF2 made the structures and vibrations, from starts that learned potentials proposed, and r²SCAN+rVV10, optB88-vdW and RPBE are single points on those structures. optB88-vdW is close kin to rev-vdW-DF2, so their agreement shows little, and RPBE has no dispersion, so it binds large fragments too weakly. A star marks what is adsorbed. Each fragment is alone in its cell on a clean face, where a film that grows is crowded and rough. Energies are electronic, with no zero-point energy unless they say so. The slab is Al110Zr30, with its lowest 80 atoms held, in a cell of 2.45 nm² by 30 Å, with a dipole correction. Its k-mesh is 2×2 shifted for structures and 2×2 shifted for energies, which are extrapolated from a Gaussian smearing of 0.2 eV. Each energy had a search for lower electronic states. rev-vdW-DF2's also tested for a magnet, and the other methods have spin only where it found one. Free molecules and solids were relaxed in rev-vdW-DF2 too, in cells and meshes of their own, and each method has one cutoff for them and the slab. Atoms count as bonded within 1.22 times the sum of their covalent radii plus 0.1 Å, and hollows of different stacking aren't told apart. Wavenumbers are with the slab held still, so by the reduced mass the stretch of a bond to one of its atoms is too low, by up to about half where that atom is much the lighter.", "search": "The learned potential PET-MAD relaxed 112 starts, which were made by docking it at random sites. It then tried 96 changes to the lowest. Another learned potential relaxed 144 more starts. DFT relaxed 4 of the proposed structures.", "known_errors": ["Against 9 binding energies of H, O and small molecules on Ru, Rh and Ir, derived from measurements, the mean absolute error was 0.33 eV (29% of the mean size) in rev-vdW-DF2, 0.49 (43%) in r²SCAN+rVV10, 0.33 (29%) in optB88-vdW and 0.29 (25%) in RPBE. In rev-vdW-DF2, all of them were too strong. RPBE's error is mostly that of NH₃ and two alkanes, which it binds too weakly or not at all. In rev-vdW-DF2, 7 differences between them of over 0.2 eV (0.61 on average) were 25% off, and 100% had the right sign. So rev-vdW-DF2 missed our pass mark (0.2 eV and 25%, with differences under 50% off and 85% right in sign). Trends between faces are barely tested. No measured case had a halogen, a precursor or a large ligand, or was on Mo or a compound.", "In all 26 whole reactions that were checked against tabulated enthalpies (of metal halides, carbonyls and RuO₄), all four methods put the way from the gaseous precursor to the film too far uphill, by a mean 1.6 to 1.9 eV a molecule (47% to 57% of the mean size). Their spread doesn't show this error, and how it's shared among the steps is unknown.", "A random 75 early fragments were searched again, about three times as hard and from another seed. In rev-vdW-DF2 that found a state over 0.1 eV lower (3% of a mean formation energy) in 6 of them, by at most 0.8 eV. The larger ones among them had had about 50 to 65 starts on PET-MAD, where later ones have 112."], "first_starts_that_became_something_else_on_PET-MAD": {"Al(CH3CH(CH2)CH3)3* + I*": 14, "Al(CH3CH(CH2)CH3)2I* + CH3CH(CH2)CH3*": 8, "Al(CH3CH(CH2)CH3)I* + 2 CH3CH(CH2)CH3*": 3, "Al(CH3CH(CH2)CH3)2* + CH3CH(CH2)CH3* + I*": 3, "others": 2}, "formation_energy_eV": {"reaction": "Al(solid) + 12 CH4(g) + HI(g) → Al(CH3CH(CH2)CH3)3I* + 11 H2(g)", "rev-vdW-DF2": 4.82, "r²SCAN+rVV10": 5.71, "optB88-vdW": 4.37, "RPBE": 8.39, "range": "4.02 eV, 69% of their mean size (1.34 eV without RPBE)", "signs": "agree"}, "in_rev-vdW-DF2": {"bonded": "I to 2 Al", "bonds_to_the_slab_Å": {"I41–Al(s)": [2.85, 2.88]}, "own_bonds_Å": {"Al1–C2": 1.99, "C2–C5": 1.54, "C5–C7": 1.53, "C5–C11": 1.53, "Al1–C15": 2.02, "C15–C18": 1.53, "C18–C20": 1.53, "C18–C24": 1.53, "Al1–C28": 1.99, "C28–C31": 1.54, "C31–C33": 1.53, "C31–C37": 1.53, "Al1–I41": 3.08}, "bader_charge_e": -0.87, "bader_charges_e": {"Al1": 2.21, "C2": -0.68, "C5": 0.09, "C7": 0.03, "C11": 0.03, "C15": -0.68, "C18": 0.08, "C20": 0.02, "C24": 0.01, "C28": -0.67, "C31": 0.08, "C33": 0.02, "C37": 0.01, "I41": -0.71}, "work_function_eV": {"clean": 4.21, "with_it": 4.23}, "largest_move_of_a_slab_atom_Å": 0.12, "wavenumbers_cm-1": "23 28 33 38 43 48 53 55 66 69 76 79 86 94 96 118 125 140 177 195 223 237 242 245 252 272 275 298 343 362 363 379 382 403 418 470 541 593 616 657 669 714 788 798 810 885 894 898 927 936 937 937 939 944 952 987 995 1003 1048 1054 1122 1142 1144 1156 1162 1167 1175 1186 1189 1274 1279 1290 1295 1304 1308 1336 1345 1347 1359 1361 1365 1387 1389 1392 1418 1427 1429 1435 1437 1440 1443 1448 1448 1450 1451 1457 2651 2754 2786 2866 2867 2885 2887 2888 2917 2919 2920 2924 2926 2927 2931 2951 2974 2981 2982 2986 2986 2990 2992 2998 2998 3005 3008", "poses_and_their_eV_above_it_on_the_structures_mesh": [["I to 2 Al", 0.0], ["I to 2 Al", 0.08], ["I to 1 Al", 0.29]], "structure_Å": "Al1 0.00 0.00 3.73; C2 -0.16 0.99 5.45; H3 -1.09 0.69 5.97; H4 -0.32 2.06 5.19; C5 1.02 0.87 6.42; H6 1.97 0.92 5.85; C7 1.04 2.01 7.44; H8 1.11 2.99 6.94; H9 1.89 1.93 8.13; H10 0.11 2.01 8.03; C11 0.99 -0.48 7.14; H12 0.08 -0.56 7.76; H13 1.86 -0.60 7.81; H14 0.99 -1.32 6.43; C15 -1.57 -0.10 2.46; H16 -1.20 0.54 1.63; H17 -1.56 -1.16 2.12; C18 -2.98 0.33 2.88; H19 -3.65 0.24 1.98; C20 -3.57 -0.61 3.93; H21 -4.61 -0.33 4.17; H22 -2.99 -0.57 4.86; H23 -3.57 -1.66 3.58; C24 -3.03 1.79 3.31; H25 -2.62 2.45 2.52; H26 -4.07 2.11 3.50; H27 -2.45 1.95 4.23; C28 1.40 -1.38 3.43; H29 2.07 -1.06 2.60; H30 2.06 -1.41 4.33; C31 0.90 -2.80 3.13; H32 0.39 -2.79 2.14; C33 -0.15 -3.28 4.15; H34 -0.52 -4.29 3.90; H35 0.28 -3.32 5.16; H36 -1.02 -2.61 4.18; C37 2.05 -3.81 3.05; H38 2.53 -3.92 4.04; H39 1.70 -4.81 2.72; H40 2.83 -3.46 2.35; I41 1.58 2.31 2.44; Al(s) 2.92 1.54 0.02; Al(s) 0.33 3.13 0.01"}, "run_times": ["a search for a fragment's poses with the learned potential PET-MAD (181 atoms): 2,713 s on 16 vCPUs (Intel Xeon).", "relaxations with a learned potential, and not DFT (181 atoms): 42 s on one shared H100.", "rev-vdW-DF2 relaxation of a slab, 5 runs (140 to 181 atoms): 65 to 1,125 s each on 16 vCPUs (AMD EPYC, Intel Xeon).", "rev-vdW-DF2 single point on a slab, with a search for lower electronic states, 3 runs (140 to 181 atoms): 97 to 773 s each on 16 vCPUs (AMD EPYC, Intel Xeon).", "r²SCAN+rVV10 single point on a slab, with a search for lower electronic states, 2 runs (140 to 181 atoms): 175 to 463 s each on 16 vCPUs (AMD EPYC, Intel Xeon).", "optB88-vdW single point on a slab, with a search for lower electronic states, 2 runs (140 to 181 atoms): 56 to 100 s each on 16 vCPUs (AMD EPYC, Intel Xeon).", "RPBE single point on a slab, with a search for lower electronic states, 2 runs (140 to 181 atoms): 41 to 59 s each on 16 vCPUs (AMD EPYC).", "rev-vdW-DF2 force constants of an adsorbate by finite differences in the DFT code, 7 runs (181 atoms): 1,181 to 3,323 s each on 16 vCPUs (AMD EPYC, Intel Xeon)."]}